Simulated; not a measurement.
{"material": "amorphous Hf₆₁Al₂₂Si₁₇ oxynitride with 38% N", "family": "amorphous high-κ oxides", "design": {"base": "Hf", "second": "Al", "second_percent": 22, "third": "Si", "third_percent": 17, "fourth": null, "fourth_percent": 0, "nitrogen": 38}, "nominal_atomic_percent": {"Al": 8.5, "Hf": 23.57, "N": 23.32, "O": 38.05, "Si": 6.57}, "method": "One cell of this glass, which learned potentials quenched from the melt and DFT then relaxed. One cell's values scatter about the glass's. Springs kept the hot anions from pairing. So fast a quench leaves more disorder than a real glass has, and the composition may really crystallise or unmix. VASP then calculated the cells in r²SCAN+rVV10 at one k-point, without spin. A cell counts as relaxed if no force is over 0.15 eV/Å. A learned potential proposes how the ions follow a strain or a field, and directions in which it slides are pinned. That can leave one cell's modulus a fifth too high. The moduli are Voigt's averages, an upper bound. Neighbours are counted within 1.32 times the cation's usual distance to its three nearest anions, and their means are over the cations. The mean bond length averages each kind of bond's median. The formation energy is from the elements' crystals and molecules, whose runs had their own cutoff and k-meshes, with no correction. The electrons' responses are plain r²SCAN's. The spectrum is of independent electrons on a finer mesh, with the empty bands raised by HSE06's shift. Tauc's line is fitted where α is 30,000 to 200,000 per cm, and no gap is given where it ends well below the cells' lowest transitions. The index is at 633 nm, from ε∞ in a finite field, with that spectrum's dispersion.", "check_against_measurements": {"summary": "Against measurements on dense films and bulk glasses of oxides and oxynitrides, this method's mean error, and its root-mean-square error in a change, were: density 1% low and 5% (45 cases); Young's modulus 18% low and 21% (29 cases); index 1% high and 3% (34 cases); dielectric constant κ 3% low and 37% (76 cases); Tauc gap 13% low and 23% (31 cases, and 1 with no value). Over amorphous materials of all sorts, they were 1% high and 2% for 50 bond lengths, and 1% high and 13% for 53 coordination numbers. No formation energy or thermal conductivity was compared.", "properties": {"density": {"bar": "met", "least_change_taken_as_resolved": "12%"}, "Young's modulus": {"bar": "missed, with an error in a change of 21% (23% among films), against a bar of 11% and 64% for predicting no change", "least_change_taken_as_resolved": "26%"}, "refractive index": {"bar": "missed, with an error in a change of 4.1% among films, against a bar of 3.5% and 19% for predicting no change", "least_change_taken_as_resolved": "7%"}, "dielectric constant κ": {"bar": "missed, with an error in a change of 37% (45% among films), against a bar of 15% and 90% for predicting no change", "least_change_taken_as_resolved": "57%"}, "Tauc gap": {"bar": "missed, with an error in a change of 23%, against a bar of 9% and 39% for predicting no change", "least_change_taken_as_resolved": "26%"}, "mean bond length": {"bar": "missed, with an error in a change of 2.7% among films, against a bar of 2% and 22% for predicting no change", "least_change_taken_as_resolved": "4%"}, "mean coordination number": {"bar": "missed, with an error in a change of 13% (15% among films), against a bar of 10% and 69% for predicting no change", "least_change_taken_as_resolved": "17%"}}}, "atoms_in_the_cell": {"Al": 9, "Hf": 23, "N": 23, "O": 37, "Si": 6}, "density_g_per_cm3": 7.707, "youngs_modulus_gpa": 159.816, "mean_coordination": 5.237, "mean_bond_length_angstrom": 2.036, "formation_energy_ev_per_atom": -2.68, "static_dielectric_constant": 18.543, "refractive_index": 2.203, "tauc_gap_ev": 3.623, "bulk_modulus_gpa": 138.537, "shear_modulus_gpa": 61.104, "electronic_dielectric_constant": 4.637, "hse06_gap_between_levels_at_gamma_ev": 3.512, "failures": [], "structure_from_the_learned_potential": {"cubic_cell_side_angstrom": 10.558, "positions_angstrom": {"Al": [[8.262, 6.96, 8.773], [1.407, 10.136, 1.928], [3.104, 1.423, 7.575], [3.139, 7.829, 10.515], [5.488, 8.336, 8.743], [7.464, 3.442, 0.33], [3.797, 8.81, 2.95], [7.031, 5.163, 5.846], [4.647, 2.729, 2.143]], "Hf": [[1.659, 4.308, 2.032], [7.409, 4.691, 2.937], [0.914, 7.33, 2.674], [4.389, 6.169, 2.071], [8.101, 10.002, 6.989], [7.15, 8.159, 1.141], [9.577, 9.64, 3.965], [6.201, 2.334, 8.153], [9.007, 4.247, 8.016], [4.429, 3.241, 5.481], [2.02, 1.394, 4.036], [1.647, 9.284, 5.658], [0.474, 1.633, 6.841], [9.63, 2.294, 1.948], [1.392, 4.477, 5.443], [9.659, 7.332, 6.166], [3.934, 6.73, 5.978], [0.327, 9.408, 8.736], [7.017, 0.441, 3.492], [1.067, 6.312, 8.357], [6.727, 7.712, 4.215], [5.169, 0.105, 0.464], [5.436, 5.506, 9.093]], "N": [[4.746, 1.157, 6.713], [2.315, 2.55, 6.129], [2.773, 7.654, 1.8], [8.296, 8.664, 5.415], [1.063, 2.854, 0.568], [7.086, 4.002, 9.18], [8.76, 4.479, 1.288], [8.368, 1.885, 0.426], [2.566, 9.974, 3.481], [6.634, 7.12, 9.576], [3.61, 4.343, 2.075], [9.074, 8.384, 8.049], [2.501, 2.111, 9.151], [10.535, 3.014, 8.413], [7.634, 9.073, 2.929], [8.404, 3.009, 3.588], [7.976, 0.932, 5.411], [0.309, 8.051, 4.553], [9.646, 5.768, 9.359], [6.4, 6.558, 2.394], [0.513, 0.337, 5.083], [6.986, 9.943, 10.552], [0.86, 8.07, 7.119]], "O": [[6.056, 4.139, 4.606], [10.056, 2.986, 5.694], [3.559, 1.612, 1.158], [5.288, 1.613, 9.648], [1.906, 0.056, 7.47], [8.053, 5.979, 4.53], [4.251, 9.077, 9.8], [6.011, 9.395, 7.377], [0.051, 9.066, 2.148], [10.442, 5.394, 6.7], [1.595, 7.837, 9.651], [8.923, 0.625, 2.8], [1.91, 4.821, 9.398], [7.737, 3.485, 6.413], [4.004, 2.202, 3.816], [5.097, 9.065, 1.801], [4.525, 6.969, 7.97], [0.495, 5.883, 1.225], [5.796, 1.224, 2.132], [7.698, 0.958, 8.513], [9.666, 10.262, 10.079], [3.722, 8.964, 6.155], [1.868, 10.509, 0.253], [3.47, 4.906, 4.996], [4.352, 7.437, 3.964], [5.096, 4.027, 7.392], [7.97, 5.985, 7.224], [8.894, 7.231, 0.862], [5.877, 6.533, 5.811], [1.195, 3.236, 3.634], [4.224, 6.31, 0.005], [5.703, 9.821, 4.752], [0.813, 1.137, 2.408], [6.13, 3.726, 1.538], [1.259, 5.646, 3.742], [2.333, 5.78, 6.852], [9.905, 0.168, 7.512]], "Si": [[2.247, 1.567, 0.189], [4.985, 10.07, 6.212], [8.232, 0.47, 10.086], [1.288, 3.32, 9.428], [9.538, 5.777, 0.521], [8.531, 2.53, 5.188]]}}, "structure_relaxed_by_dft": {"cubic_cell_side_angstrom": 10.538, "positions_angstrom": {"Al": [[8.239, 6.902, 8.718], [1.428, 10.118, 1.925], [3.115, 1.426, 7.554], [3.134, 7.794, 10.516], [5.482, 8.301, 8.754], [7.446, 3.446, 0.31], [3.791, 8.803, 2.97], [7.005, 5.166, 5.807], [4.645, 2.722, 2.13]], "Hf": [[1.629, 4.295, 2.029], [7.411, 4.704, 2.911], [0.874, 7.317, 2.611], [4.363, 6.14, 2.134], [8.092, 9.953, 7.009], [7.151, 8.124, 1.135], [9.564, 9.634, 3.929], [6.206, 2.333, 8.119], [9.044, 4.188, 7.86], [4.439, 3.242, 5.467], [2.016, 1.423, 4.021], [1.642, 9.273, 5.641], [0.483, 1.635, 6.859], [9.608, 2.29, 1.948], [1.436, 4.505, 5.412], [9.63, 7.301, 6.129], [3.923, 6.736, 6.005], [0.346, 9.391, 8.735], [6.958, 0.393, 3.472], [1.071, 6.29, 8.348], [6.715, 7.713, 4.222], [5.154, 0.109, 0.46], [5.394, 5.451, 9.106]], "N": [[4.742, 1.147, 6.683], [2.316, 2.557, 6.087], [2.758, 7.667, 1.814], [8.295, 8.671, 5.395], [1.079, 2.834, 0.566], [7.057, 4.004, 9.137], [8.758, 4.447, 1.264], [8.334, 1.883, 0.425], [2.561, 9.976, 3.501], [6.626, 7.062, 9.546], [3.577, 4.306, 2.089], [9.039, 8.364, 8.045], [2.55, 2.126, 9.138], [0.048, 3.056, 8.411], [7.652, 9.036, 2.912], [8.457, 3.068, 3.606], [7.851, 0.934, 5.388], [0.318, 8.042, 4.521], [9.629, 5.727, 9.295], [6.375, 6.564, 2.407], [0.505, 0.368, 5.078], [6.962, 9.898, 10.498], [0.85, 8.047, 7.11]], "O": [[6.033, 4.169, 4.534], [9.886, 2.986, 5.871], [3.563, 1.58, 1.165], [5.295, 1.602, 9.622], [1.918, 0.063, 7.462], [8.04, 5.992, 4.511], [4.253, 9.037, 9.821], [6.001, 9.357, 7.38], [0.051, 9.071, 2.116], [10.453, 5.384, 6.646], [1.596, 7.81, 9.641], [8.869, 0.654, 2.805], [1.971, 4.846, 9.42], [7.586, 3.466, 6.392], [4.022, 2.187, 3.806], [5.111, 9.099, 1.857], [4.497, 6.949, 7.988], [0.511, 5.846, 1.179], [5.815, 1.258, 2.105], [7.702, 0.976, 8.486], [9.653, 10.256, 10.056], [3.709, 8.942, 6.164], [1.865, 10.477, 0.233], [3.471, 4.908, 4.978], [4.309, 7.416, 3.983], [5.033, 4.022, 7.38], [7.994, 5.957, 7.156], [8.902, 7.185, 0.899], [5.861, 6.522, 5.818], [1.124, 3.241, 3.649], [4.222, 6.296, 0.063], [5.683, 9.744, 4.748], [0.814, 1.135, 2.397], [6.104, 3.759, 1.516], [1.275, 5.657, 3.704], [2.342, 5.756, 6.85], [9.897, 0.159, 7.494]], "Si": [[2.254, 1.556, 0.181], [4.982, 10.036, 6.217], [8.208, 0.467, 10.072], [1.35, 3.34, 9.428], [9.531, 5.734, 0.477], [8.432, 2.515, 5.186]]}}, "run_times": ["melt and quench on the learned potential PET-MAD-S 1.6 (with VASP's single points, to correct its pressure), 6 runs (96 to 101 atoms): 3,044 to 4,038 s each on 4 vCPUs (Intel Xeon).", "r²SCAN+rVV10 relaxation in VASP, 6 runs (96 to 101 atoms): 240 to 3,306 s each on 16 vCPUs (AMD EPYC, Intel Xeon).", "r²SCAN response to a field in VASP, 4 runs (96 to 101 atoms): 897 to 4,258 s each on 16 vCPUs (AMD EPYC, Intel Xeon).", "r²SCAN+rVV10 force constants in VASP, 4 runs (96 to 101 atoms): 452 to 1,312 s each on 16 vCPUs (AMD EPYC, Intel Xeon).", "r²SCAN+rVV10 elastic constants in VASP, 6 runs (96 to 101 atoms): 728 to 1,534 s each on 16 vCPUs (AMD EPYC, Intel Xeon).", "HSE06 levels in VASP, 4 runs (96 to 101 atoms): 210 to 350 s each on 16 vCPUs (AMD EPYC).", "r²SCAN optical spectrum in VASP, 4 runs (96 to 101 atoms): 488 to 1,264 s each on 16 vCPUs (AMD EPYC, Intel Xeon)."]}